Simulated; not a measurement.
{"formula": "ZnV2O4", "space_group": "P1", "property": "electric field gradients and quadrupole couplings", "method": {"name": "r²SCAN+U (U = 1 eV on V)", "program": "dft", "known_error": "In our tests on 74 crystals, none a known magnet or with a U, 83 quadrupole couplings lay typically 10% from the measured ones, but small ones can be far off, and in four salts with nearly degenerate d orbitals Fe's Mössbauer splittings were mostly 1.6 to 3 times too large."}, "notes": ["The gradients are for atoms at rest. Vzz is the tensor's principal value of largest size. A coupling is the size of eQVzz/h, for the isotope's tabulated quadrupole moment Q (Stone, IAEA, INDC(NDS)-0833, 2021). A site's number counts its element's sites in the structure's order.", "The gradients are those of the magnetic state, whose order, uneven filling of the orbitals or slight distortion can give a site a gradient or an asymmetry that the structure's symmetry forbids. Where it makes a site's atoms differ, the largest is given. An NQR line leaves out the hyperfine field of that order, which would split it.", "The remaining notes are on the crystal's structure and ground state.", "In our tests on oxides, the gap in r²SCAN with a U missed measured ones by 0.5 eV on average, and was about as often too wide as too narrow.", "r²SCAN+U can choose the wrong magnetic order, or give one to a crystal that really has none.", "With a U, an order of the d orbitals can distort a crystal far more than it really does."], "caution": "Some of these results are doubtful; see the notes after them.", "structure": {"cell": {"a": 5.949, "b": 5.959, "c": 19.765, "alpha": 98.15, "beta": 90.19, "gamma": 119.53}, "sites": [["Zn", "1a", 0, 0, 0], ["Zn", "1a", 0.0331, 0.5643, 0.0948], ["Zn", "1a", 0.1618, 0.3159, 0.4687], ["Zn", "1a", 0.2799, 0.0636, 0.844], ["Zn", "1a", 0.5354, 0.5657, 0.5938], ["Zn", "1a", 0.7518, 0.5004, 0.2508], ["Zn", "1a", 0.788, 0.0662, 0.3445], ["Zn", "1a", 0.908, 0.816, 0.7195], ["V", "1a", 0.0344, 0.5661, 0.5941], ["V", "1a", 0.0348, 0.0655, 0.5941], ["V", "1a", 0.074, 0.1304, 0.1884], ["V", "1a", 0.2469, 0.5005, 0.7511], ["V", "1a", 0.2873, 0.5668, 0.3439], ["V", "1a", 0.2888, 0.0634, 0.3437], ["V", "1a", 0.3212, 0.6302, 0.9398], ["V", "1a", 0.4144, 0.8159, 0.2206], ["V", "1a", 0.4984, 0.0005, 0.5019], ["V", "1a", 0.5376, 0.0681, 0.0944], ["V", "1a", 0.5393, 0.5637, 0.0948], ["V", "1a", 0.5718, 0.131, 0.6872], ["V", "1a", 0.6603, 0.3153, 0.9714], ["V", "1a", 0.7839, 0.0664, 0.8453], ["V", "1a", 0.7851, 0.567, 0.8447], ["V", "1a", 0.8239, 0.6303, 0.4358], ["O", "1a", 0.0766, 0.1761, 0.7842], ["O", "1a", 0.0804, 0.6896, 0.7864], ["O", "1a", 0.1115, 0.1941, 0.2859], ["O", "1a", 0.1225, 0.6996, 0.2842], ["O", "1a", 0.2075, 0.4359, 0.6529], ["O", "1a", 0.2124, 0.9366, 0.6536], ["O", "1a", 0.2453, 0.9382, 0.156], ["O", "1a", 0.2462, 0.4636, 0.1574], ["O", "1a", 0.3297, 0.6733, 0.5342], ["O", "1a", 0.333, 0.1926, 0.5363], ["O", "1a", 0.3553, 0.6918, 0.0374], ["O", "1a", 0.3678, 0.1975, 0.0353], ["O", "1a", 0.4618, 0.9362, 0.4037], ["O", "1a", 0.4659, 0.4363, 0.4021], ["O", "1a", 0.4915, 0.9628, 0.9081], ["O", "1a", 0.4928, 0.4382, 0.9067], ["O", "1a", 0.5735, 0.16, 0.2821], ["O", "1a", 0.5765, 0.6978, 0.2835], ["O", "1a", 0.6035, 0.6947, 0.7867], ["O", "1a", 0.6059, 0.1943, 0.7868], ["O", "1a", 0.7132, 0.4367, 0.1502], ["O", "1a", 0.7126, 0.9369, 0.1548], ["O", "1a", 0.736, 0.9388, 0.6528], ["O", "1a", 0.7391, 0.4578, 0.655], ["O", "1a", 0.8201, 0.6612, 0.0317], ["O", "1a", 0.8236, 0.1951, 0.0335], ["O", "1a", 0.8577, 0.1956, 0.5356], ["O", "1a", 0.8622, 0.6955, 0.5352], ["O", "1a", 0.9585, 0.4361, 0.906], ["O", "1a", 0.9587, 0.9357, 0.8995], ["O", "1a", 0.9882, 0.4382, 0.4019], ["O", "1a", 0.9929, 0.9578, 0.4041]], "relaxed_in": "r²SCAN+U (U = 1 eV on V)", "starting_structure": "a calculated one from the Materials Project"}, "values": {"sites": {"Zn1": {"Vzz_1e21_V_per_m2": 0.54, "asymmetry": 0.47, "isotope": "67Zn", "quadrupole_coupling_size_MHz": 1.59, "highest_NQR_line_MHz": 0.459}, "Zn2": {"Vzz_1e21_V_per_m2": -1.72, "asymmetry": 0.66, "isotope": "67Zn", "quadrupole_coupling_size_MHz": 5.07, "highest_NQR_line_MHz": 1.42}, "Zn3": {"Vzz_1e21_V_per_m2": 1.79, "asymmetry": 0.46, "isotope": "67Zn", "quadrupole_coupling_size_MHz": 5.28, "highest_NQR_line_MHz": 1.53}, "Zn4": {"Vzz_1e21_V_per_m2": -1.37, "asymmetry": 0.31, "isotope": "67Zn", "quadrupole_coupling_size_MHz": 4.06, "highest_NQR_line_MHz": 1.19}, "Zn5": {"Vzz_1e21_V_per_m2": 1.98, "asymmetry": 0.33, "isotope": "67Zn", "quadrupole_coupling_size_MHz": 5.84, "highest_NQR_line_MHz": 1.72}, "Zn6": {"Vzz_1e21_V_per_m2": 0.35, "asymmetry": 0.7, "isotope": "67Zn", "quadrupole_coupling_size_MHz": 1.02, "highest_NQR_line_MHz": 0.284}, "Zn7": {"Vzz_1e21_V_per_m2": 1.9, "asymmetry": 0.42, "isotope": "67Zn", "quadrupole_coupling_size_MHz": 5.6, "highest_NQR_line_MHz": 1.63}, "Zn8": {"Vzz_1e21_V_per_m2": 1.68, "asymmetry": 0.5, "isotope": "67Zn", "quadrupole_coupling_size_MHz": 4.96, "highest_NQR_line_MHz": 1.42}, "V1": {"Vzz_1e21_V_per_m2": -6.89, "asymmetry": 0.74, "Vzz_axis": "at 68° to its shortest bond (to O)", "isotope": "51V", "quadrupole_coupling_size_MHz": 8.67, "highest_NQR_line_MHz": 1.75}, "V2": {"Vzz_1e21_V_per_m2": -6.3, "asymmetry": 0.88, "Vzz_axis": "at 84° to its shortest bond (to O)", "isotope": "51V", "quadrupole_coupling_size_MHz": 7.93, "highest_NQR_line_MHz": 1.56}, "V3": {"Vzz_1e21_V_per_m2": -0.28, "asymmetry": 0.79, "Vzz_axis": "at 33° to its shortest bond (to O)", "isotope": "51V", "quadrupole_coupling_size_MHz": 0.358, "highest_NQR_line_MHz": 0.072}, "V4": {"Vzz_1e21_V_per_m2": -0.46, "asymmetry": 0.54, "Vzz_axis": "at 46° to its shortest bond (to O)", "isotope": "51V", "quadrupole_coupling_size_MHz": 0.584, "highest_NQR_line_MHz": 0.121}, "V5": {"Vzz_1e21_V_per_m2": -6.65, "asymmetry": 0.52, "Vzz_axis": "at 82° to its shortest bond (to O)", "isotope": "51V", "quadrupole_coupling_size_MHz": 8.36, "highest_NQR_line_MHz": 1.74}, "V6": {"Vzz_1e21_V_per_m2": -7.17, "asymmetry": 0.77, "Vzz_axis": "at 74° to its shortest bond (to O)", "isotope": "51V", "quadrupole_coupling_size_MHz": 9.01, "highest_NQR_line_MHz": 1.81}, "V7": {"Vzz_1e21_V_per_m2": -0.23, "asymmetry": 0.6, "Vzz_axis": "at 41° to its shortest bond (to O)", "isotope": "51V", "quadrupole_coupling_size_MHz": 0.294, "highest_NQR_line_MHz": 0.061}, "V8": {"Vzz_1e21_V_per_m2": -6.72, "asymmetry": 0.77, "Vzz_axis": "at 67° to its shortest bond (to O)", "isotope": "51V", "quadrupole_coupling_size_MHz": 8.45, "highest_NQR_line_MHz": 1.7}, "V9": {"Vzz_1e21_V_per_m2": -0.51, "asymmetry": 0.44, "Vzz_axis": "at 45° to its shortest bond (to O)", "isotope": "51V", "quadrupole_coupling_size_MHz": 0.641, "highest_NQR_line_MHz": 0.135}, "V10": {"Vzz_1e21_V_per_m2": -7.72, "asymmetry": 0.32, "Vzz_axis": "at 83° to its shortest bond (to O)", "isotope": "51V", "quadrupole_coupling_size_MHz": 9.71, "highest_NQR_line_MHz": 2.06}, "V11": {"Vzz_1e21_V_per_m2": -7.13, "asymmetry": 0.44, "Vzz_axis": "at 76° to its shortest bond (to O)", "isotope": "51V", "quadrupole_coupling_size_MHz": 8.97, "highest_NQR_line_MHz": 1.88}, "V12": {"Vzz_1e21_V_per_m2": -0.55, "asymmetry": 0.24, "Vzz_axis": "at 52° to its shortest bond (to O)", "isotope": "51V", "quadrupole_coupling_size_MHz": 0.686, "highest_NQR_line_MHz": 0.146}, "V13": {"Vzz_1e21_V_per_m2": -6.76, "asymmetry": 0.77, "Vzz_axis": "at 69° to its shortest bond (to O)", "isotope": "51V", "quadrupole_coupling_size_MHz": 8.5, "highest_NQR_line_MHz": 1.71}, "V14": {"Vzz_1e21_V_per_m2": -6.74, "asymmetry": 0.6, "Vzz_axis": "at 78° to its shortest bond (to O)", "isotope": "51V", "quadrupole_coupling_size_MHz": 8.47, "highest_NQR_line_MHz": 1.75}, "V15": {"Vzz_1e21_V_per_m2": -7.25, "asymmetry": 0.65, "Vzz_axis": "at 85° to its shortest bond (to O)", "isotope": "51V", "quadrupole_coupling_size_MHz": 9.12, "highest_NQR_line_MHz": 1.87}, "V16": {"Vzz_1e21_V_per_m2": -0.44, "asymmetry": 0.39, "Vzz_axis": "at 55° to its shortest bond (to O)", "isotope": "51V", "quadrupole_coupling_size_MHz": 0.549, "highest_NQR_line_MHz": 0.116}, "O1": {"Vzz_1e21_V_per_m2": 2.28, "asymmetry": 0.3, "isotope": "17O", "quadrupole_coupling_size_MHz": 1.41, "highest_NQR_line_MHz": 0.416}, "O2": {"Vzz_1e21_V_per_m2": 1.95, "asymmetry": 0.69, "isotope": "17O", "quadrupole_coupling_size_MHz": 1.21, "highest_NQR_line_MHz": 0.336}, "O3": {"Vzz_1e21_V_per_m2": 2.46, "asymmetry": 0.2, "isotope": "17O", "quadrupole_coupling_size_MHz": 1.52, "highest_NQR_line_MHz": 0.453}, "O4": {"Vzz_1e21_V_per_m2": 3.27, "asymmetry": 0.3, "isotope": "17O", "quadrupole_coupling_size_MHz": 2.02, "highest_NQR_line_MHz": 0.597}, "O5": {"Vzz_1e21_V_per_m2": 2.2, "asymmetry": 0.25, "isotope": "17O", "quadrupole_coupling_size_MHz": 1.36, "highest_NQR_line_MHz": 0.403}, "O6": {"Vzz_1e21_V_per_m2": 2.54, "asymmetry": 0.1, "isotope": "17O", "quadrupole_coupling_size_MHz": 1.57, "highest_NQR_line_MHz": 0.47}, "O7": {"Vzz_1e21_V_per_m2": 1.9, "asymmetry": 0.67, "isotope": "17O", "quadrupole_coupling_size_MHz": 1.18, "highest_NQR_line_MHz": 0.329}, "O8": {"Vzz_1e21_V_per_m2": 2.09, "asymmetry": 0.53, "isotope": "17O", "quadrupole_coupling_size_MHz": 1.29, "highest_NQR_line_MHz": 0.369}, "O9": {"Vzz_1e21_V_per_m2": 2.24, "asymmetry": 0.39, "isotope": "17O", "quadrupole_coupling_size_MHz": 1.39, "highest_NQR_line_MHz": 0.405}, "O10": {"Vzz_1e21_V_per_m2": 2.01, "asymmetry": 0.59, "isotope": "17O", "quadrupole_coupling_size_MHz": 1.25, "highest_NQR_line_MHz": 0.353}, "O11": {"Vzz_1e21_V_per_m2": 2.57, "asymmetry": 0.36, "isotope": "17O", "quadrupole_coupling_size_MHz": 1.59, "highest_NQR_line_MHz": 0.466}, "O12": {"Vzz_1e21_V_per_m2": 3.28, "asymmetry": 0.34, "isotope": "17O", "quadrupole_coupling_size_MHz": 2.03, "highest_NQR_line_MHz": 0.595}, "O13": {"Vzz_1e21_V_per_m2": 2.39, "asymmetry": 0.13, "isotope": "17O", "quadrupole_coupling_size_MHz": 1.48, "highest_NQR_line_MHz": 0.442}, "O14": {"Vzz_1e21_V_per_m2": 2.47, "asymmetry": 0.04, "isotope": "17O", "quadrupole_coupling_size_MHz": 1.53, "highest_NQR_line_MHz": 0.458}, "O15": {"Vzz_1e21_V_per_m2": 2.28, "asymmetry": 0.35, "isotope": "17O", "quadrupole_coupling_size_MHz": 1.41, "highest_NQR_line_MHz": 0.414}, "O16": {"Vzz_1e21_V_per_m2": 1.92, "asymmetry": 0.58, "isotope": "17O", "quadrupole_coupling_size_MHz": 1.19, "highest_NQR_line_MHz": 0.337}, "O17": {"Vzz_1e21_V_per_m2": 2.15, "asymmetry": 0.65, "isotope": "17O", "quadrupole_coupling_size_MHz": 1.33, "highest_NQR_line_MHz": 0.373}, "O18": {"Vzz_1e21_V_per_m2": 2.17, "asymmetry": 0.58, "isotope": "17O", "quadrupole_coupling_size_MHz": 1.35, "highest_NQR_line_MHz": 0.381}, "O19": {"Vzz_1e21_V_per_m2": 2.34, "asymmetry": 0.08, "isotope": "17O", "quadrupole_coupling_size_MHz": 1.45, "highest_NQR_line_MHz": 0.433}, "O20": {"Vzz_1e21_V_per_m2": 2.35, "asymmetry": 0.49, "isotope": "17O", "quadrupole_coupling_size_MHz": 1.45, "highest_NQR_line_MHz": 0.418}, "O21": {"Vzz_1e21_V_per_m2": 2.64, "asymmetry": 0.36, "isotope": "17O", "quadrupole_coupling_size_MHz": 1.64, "highest_NQR_line_MHz": 0.479}, "O22": {"Vzz_1e21_V_per_m2": 2.51, "asymmetry": 0.36, "isotope": "17O", "quadrupole_coupling_size_MHz": 1.56, "highest_NQR_line_MHz": 0.456}, "O23": {"Vzz_1e21_V_per_m2": 2.17, "asymmetry": 0.5, "isotope": "17O", "quadrupole_coupling_size_MHz": 1.34, "highest_NQR_line_MHz": 0.386}, "O24": {"Vzz_1e21_V_per_m2": 2.41, "asymmetry": 0.32, "isotope": "17O", "quadrupole_coupling_size_MHz": 1.49, "highest_NQR_line_MHz": 0.439}, "O25": {"Vzz_1e21_V_per_m2": 2.31, "asymmetry": 0.45, "isotope": "17O", "quadrupole_coupling_size_MHz": 1.43, "highest_NQR_line_MHz": 0.414}, "O26": {"Vzz_1e21_V_per_m2": 2.11, "asymmetry": 0.62, "isotope": "17O", "quadrupole_coupling_size_MHz": 1.3, "highest_NQR_line_MHz": 0.367}, "O27": {"Vzz_1e21_V_per_m2": 2.41, "asymmetry": 0.18, "isotope": "17O", "quadrupole_coupling_size_MHz": 1.49, "highest_NQR_line_MHz": 0.444}, "O28": {"Vzz_1e21_V_per_m2": 2.23, "asymmetry": 0.29, "isotope": "17O", "quadrupole_coupling_size_MHz": 1.38, "highest_NQR_line_MHz": 0.407}, "O29": {"Vzz_1e21_V_per_m2": 2.61, "asymmetry": 0.24, "isotope": "17O", "quadrupole_coupling_size_MHz": 1.61, "highest_NQR_line_MHz": 0.479}, "O30": {"Vzz_1e21_V_per_m2": 2.54, "asymmetry": 0.38, "isotope": "17O", "quadrupole_coupling_size_MHz": 1.57, "highest_NQR_line_MHz": 0.459}, "O31": {"Vzz_1e21_V_per_m2": 2.14, "asymmetry": 0.57, "isotope": "17O", "quadrupole_coupling_size_MHz": 1.32, "highest_NQR_line_MHz": 0.376}, "O32": {"Vzz_1e21_V_per_m2": 2.18, "asymmetry": 0.57, "isotope": "17O", "quadrupole_coupling_size_MHz": 1.35, "highest_NQR_line_MHz": 0.383}}}, "ground_state": {"method": "r²SCAN+U", "program": "dft", "energy_above_hull_meV_per_atom": 102, "magnetic_order": "ferrimagnetic"}, "notes_on_the_results": {"notes": ["By Löwdin's projections, V10's d orbitals hold 3.29 electrons, and dxy + dx²−y² − (dxz + dyz)/2 − dz² is −0.60, with z along the axis of Vzz; V15's d orbitals hold 3.30 electrons, and dxy + dx²−y² − (dxz + dyz)/2 − dz² is −0.53, with z along the axis of Vzz; V6's d orbitals hold 3.29 electrons, and dxy + dx²−y² − (dxz + dyz)/2 − dz² is −0.58, with z along the axis of Vzz. These counts move charge from anions to cations, so they compare only between sites with like neighbours, and to about 0.03 electron. A positive imbalance makes Vzz more positive, but uneven p orbitals, which aren't counted, often outweigh it.", "Where the asymmetry is near 1, Vzz's sign and axis say little.", "The remaining notes are on the crystal's structure and ground state.", "The crystal's relaxation began in space group Cm with 56 atoms in the primitive cell, and didn't keep that symmetry.", "The crystal lies 102 meV per atom above another structure of this formula, one from the Materials Project in space group I4_1/a.", "Against the structure on which the magnetic orders were first compared, the lowest one's relaxation strains the crystal by up to 1.6% and shifts atoms by up to 0.09 Å.", "The electrons with a U may settle in several states, and this is the lowest that a search found in this cell."]}, "run_times": {"this_property": ["r²SCAN+U single point with electric field gradients (56 atoms, 84 k-points, spin-polarised): 15 min on 16 vCPUs (Intel Xeon).", "r²SCAN+U single point (56 atoms, 84 k-points, spin-polarised): 20 min on 16 vCPUs (Intel Xeon).", "Together these used 9.2 vCPU-hours."]}}